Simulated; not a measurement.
{"formula": "Na2Er2B2TeO10", "space_group": "P2_1/c", "property": "dielectric response", "method": {"name": "r²SCAN perturbation theory, at 0 K", "program": "our DFT code", "known_error": "In our tests against measurements, in r²SCAN, electronic permittivities of main-group and closed-shell compounds were typically 4% too high (65 crystals), and static ones under 20 were 4% off (85, mostly measured at room temperature); in oxides with 4f in the core, three electronic ones were within 7% and four static ones under 30 were 1 to 22% off."}, "notes": ["The indices and the reflectance, at normal incidence, hold well below the gap and above the vibrations, and the polarisability is by Clausius and Mossotti's relation. A single permittivity is a mean over directions, and the single index and the reflectance follow from the mean electronic permittivity. The principal indices are listed lowest first, and the birefringence is their spread.", "Tensors have x along a and y in the plane of a and b, and a Born tensor is that of the atom at its site's listed position, with a row for each direction of the field. An element's sites are numbered in the structure's order.", "The listed frequencies are harmonic, at Γ and transverse, with each degenerate set given once. Stability away from Γ wasn't calculated.", "The values leave out spin–orbit coupling.", "The remaining notes are on the crystal's structure and ground state.", "Er is calculated as trivalent, with its 4f electrons held in the core, so their moment and levels are left out. Its PAW file is pslibrary's, regenerated with an added f projector that was set by agreement with VASP.", "The gap in r²SCAN is usually too narrow, but the 4f levels that are left out, above all Pr's and Tb's, can really lie inside a wide gap, and make the real one narrower still.", "The ground state's values with spin–orbit coupling are our DFT code's without it, plus the changes that VASP finds in r²SCAN, since our DFT code can't add it with our PAW files that hold 4f electrons in the core."], "structure": {"cell": {"a": 6.267, "b": 9.862, "c": 6.685, "beta": 103.7}, "sites": [["Na", "4e", 0.414, 0.1106, 0.8308], ["Er", "4e", 0.1263, 0.6667, 0.0225], ["B", "4e", 0.3372, 0.0998, 0.372], ["Te", "2a", 0, 0, 0], ["O", "4e", 0.006, 0.1508, 0.8219], ["O", "4e", 0.1609, 0.6167, 0.3628], ["O", "4e", 0.1975, 0.0609, 0.4905], ["O", "4e", 0.2915, 0.0615, 0.1622], ["O", "4e", 0.4794, 0.6726, 0.0542]], "relaxed_in": "r²SCAN", "starting_structure": "a measured one from the Crystallography Open Database"}, "values": {"static_permittivity": 9.49, "electronic_permittivity": 3.18, "ionic_permittivity": 6.31, "refractive_index": 1.78, "principal_refractive_indices": [1.771, 1.779, 1.798], "birefringence": 0.028, "reflectance_below_the_gap": 0.079, "electronic_polarisability_Å3_per_formula_unit": 20.2, "static_permittivity_tensor": [[8.62, 0, -0.4], [0, 8.95, 0], [-0.4, 0, 10.9]], "electronic_permittivity_tensor": [[3.15, 0, 0.03], [0, 3.17, 0], [0.03, 0, 3.22]], "born_charges_e": [{"site": "Na", "mean": 1.13, "tensor": [[1.24, -0.02, -0.01], [0.03, 1.07, 0.04], [-0.03, -0.02, 1.09]]}, {"site": "Er", "mean": 3.76, "tensor": [[3.66, 0.06, -0.36], [-0.13, 3.83, 0.06], [-0.03, 0.03, 3.8]]}, {"site": "B", "mean": 2.24, "tensor": [[2.72, 1.18, 0.38], [0.76, 1.3, 0.42], [-0.23, 0.39, 2.7]]}, {"site": "Te", "mean": 4.93, "tensor": [[4.24, -0.32, 0.21], [-0.26, 5.23, 0.02], [0.19, 0.1, 5.32]]}, {"site": "O1", "mean": -2.0, "tensor": [[-1.24, 0.09, 0.21], [0.19, -2.3, 0.25], [0.08, 0.33, -2.47]]}, {"site": "O2", "mean": -1.96, "tensor": [[-1.46, -0.37, 0.39], [-0.25, -2.13, 0.21], [0.4, 0.25, -2.27]]}, {"site": "O3", "mean": -1.91, "tensor": [[-2.4, -0.13, 0.43], [-0.15, -1.76, 0.18], [0.48, 0.24, -1.58]]}, {"site": "O4", "mean": -1.75, "tensor": [[-1.57, -0.25, -0.57], [-0.19, -1.18, -0.43], [-0.28, -0.41, -2.51]]}, {"site": "O5", "mean": -1.97, "tensor": [[-3.06, 0.68, -0.57], [0.57, -1.43, 0.25], [-0.49, 0.22, -1.42]]}], "infrared_active_frequencies_cm-1": [71, 74, 88, 107, 111, 134, 134, 158, 159, 168, 170, 181, 183, 194, 194, 241, 243, 269, 270, 275, 283, 290, 297, 309, 323, 370, 377, 386, 401, 402, 406, 413, 415, 480, 485, 615, 615, 638, 648, 653, 673, 697, 714, 715, 765, 944, 946, 1184, 1189, 1365, 1380], "permittivity_that_each_adds": [0.01, 0.04, 0.56, 0.0, 0.15, 0.01, 0.01, 0.37, 0.48, 0.06, 0.06, 0.42, 0.27, 0.01, 0.64, 0.03, 0.23, 0.24, 0.12, 0.02, 0.0, 0.16, 0.32, 0.08, 0.05, 0.13, 0.0, 0.27, 0.0, 0.37, 0.03, 0.0, 0.27, 0.03, 0.14, 0.03, 0.0, 0.18, 0.02, 0.0, 0.01, 0.08, 0.02, 0.03, 0.04, 0.0, 0.02, 0.12, 0.0, 0.03, 0.13], "other_optical_frequencies_cm-1": [101, 103, 111, 137, 139, 142, 142, 150, 151, 159, 162, 170, 184, 188, 217, 219, 250, 266, 279, 289, 303, 313, 315, 322, 352, 365, 383, 385, 400, 405, 483, 516, 594, 613, 616, 645, 648, 654, 710, 726, 746, 747, 959, 960, 1202, 1222, 1354, 1356], "highest_polar_longitudinal_frequency_cm-1": 1468}, "ground_state": {"method": "r²SCAN", "program": "our DFT code", "energy_above_hull_meV_per_atom": 0, "magnetic_order_without_4f_moments": "none"}, "notes_on_the_results": {"notes": ["Of the 6.31 that the ions add to the mean permittivity, 0.64 comes from the vibration at 194 cm⁻¹ (kinetic energy 36% Te, 26% Er, 21% O and 15% Na) and 0.56 from that at 88 cm⁻¹ (39% Na, 34% Er and 17% O). The polar vibrations' mean frequency, weighted by what each adds and taken over inverse squares, is 183 cm⁻¹.", "The lowest optical vibration's kinetic energy is 38% Na, 34% Er, 14% O and 12% Te, and the highest one's 74% B and 26% O.", "The structure's symmetry forbids piezoelectricity."]}, "run_times": {"this_property": ["Our DFT code, r²SCAN DFPT Γ-point phonons, permittivity and Born charges with their ground state (34 atoms, 24 k-points, 32-point k-mesh for the field's response in a reduced basis): 15 min on 16 vCPUs (AMD EPYC)."]}}